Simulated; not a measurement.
{"formula": "Rb2NaNi2F7", "space_group": "I4/mmm", "property": "refractive index and optical absorption", "method": {"name": "r²SCAN+U by independent particles, moved to HSE06's gap, without excitons, local fields, phonons or spin–orbit coupling", "program": "dft", "known_error": "We have no test on magnets, and in our tests on 54 other crystals with direct gaps over 1.2 eV, it missed the refractive index measured below the gap by 3% on average."}, "notes": ["In a magnet one shift for all transitions is crude, and those within an ion's own shell, which colour many such crystals, are missing.", "The onsets share the error of HSE06's gap. In our tests on 44 magnetic insulators of 3d metals, HSE06 missed the measured gap, mostly an edge of absorption, by 0.7 eV on average, and was usually too wide.", "The remaining notes are on the crystal's structure and ground state.", "In our tests on five chlorides and bromides, the gap in r²SCAN with a U was up to 1.5 eV too narrow. We have tested no fluoride, whose gap may be several eV too narrow.", "r²SCAN+U can choose the wrong magnetic order, or give one to a crystal that really has none."], "structure": {"cell": {"a": 4.017, "c": 21.52}, "sites": [["Rb", "4e", 0, 0, 0.183], ["Na", "2a", 0, 0, 0], ["Ni", "4e", 0, 0, 0.409], ["F", "2b", 0, 0, 0.5], ["F", "4e", 0, 0, 0.3156], ["F", "8g", 0, 0.5, 0.0873]], "relaxed_in": "r²SCAN+U (U = 2.4 eV on Ni)", "starting_structure": "a calculated one from the Alexandria database"}, "values": {"refractive_index_at_long_wavelengths": 1.49, "electronic_permittivity": 2.22, "refractive_index_at_589_nm": 1.5, "birefringence_at_long_wavelengths": 0.002, "birefringence_at_589_nm": 0.003, "abbe_number": 72, "onset_of_direct_absorption_at_1_per_μm_eV": 6.48, "onset_above_band_gap_eV": 0.19, "onset_of_direct_absorption_at_10_per_μm_eV": 6.68, "direct_absorption_at_589_nm_per_μm": 0, "efficiency_of_an_ideal_solar_cell_0.5_μm_thick_by_direct_absorption_percent": 0.0}, "ground_state": {"method": "r²SCAN+U", "program": "dft", "energy_above_hull_meV_per_atom": 44, "magnetic_order": "antiferromagnetic"}, "notes_on_the_results": {"notes": ["Every transition is moved up by 1.09 eV, which makes the least direct gap 6.31 eV, as in HSE06. That is also its band gap, to within 0.02 eV.", "The transition across r²SCAN+U's least direct gap is forbidden or nearly so: its Kane energy 2|p|²/m is under 0.01 eV. No transition at that point up to 3.0 eV higher has a mean Kane energy of 1 eV.", "Some polarisation reaches 1 per μm at 6.46 eV, and at 6.59 eV all of them do, a spread of 0.13 eV. By axis, it is first reached at 6.46 eV across c and 6.59 eV along c.", "Up to 13 eV, the mean ε₂, smoothed by 0.1 eV, has peaks of 1.6 at 7.0 eV, 1.1 at 9.1 eV, 0.96 at 10.1 eV and 1.2 at 11.3 eV."]}, "run_times": {"this_property": ["HSE06 single point with band energies (24 atoms, 36 k-points, bands at 3 k-points, spin-polarised): 1.8 min on 16 vCPUs (Intel Xeon).", "r²SCAN+U single point with independent-particle optics (24 atoms, 160 k-points, 80-point k-mesh for the optics, 206 bands, k·p interpolation between the k-points, spin-polarised): 1.7 min on 16 vCPUs (Intel Xeon).", "r²SCAN+U single point with independent-particle optics (24 atoms, 160 k-points, 1 k-point for the optics, 67 empty bands, spin-polarised): 70 s on 16 vCPUs (Intel Xeon).", "Together these used 75 vCPU-minutes."]}}